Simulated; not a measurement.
{"formula": "LuMnPO", "space_group": "Pmc2_1", "property": "magnetic ground state among collinear orders", "method": {"name": "r²SCAN", "program": "dft", "known_error": "On insulators without a U in our tests, it told rightly whether a magnet has a net moment or is an antiferromagnet in 124 of 135, missed measured ordered moments by 0.4 μB on average, and gave an order to 9 of 22 that really have none. Its competing phases and elements may have used any of our builds. Put on one zero, their energies agreed within 0.13 meV per atom in nine of ten, but about one magnetic run in fifty ended in another state."}, "notes": ["The moments are spins alone, and a site's is that within a sphere whose radius is about 0.4 of its atom's shortest bond."], "caution": "Some of these results are doubtful; see the notes after them.", "structure": {"cell": {"a": 3.759, "b": 5.84, "c": 6.36}, "sites": [["Lu", "2a", 0, 0.0462, 0], ["Mn", "2b", 0.5, 0.3847, 0.3536], ["P", "2b", 0.5, 0.2201, 0.7265], ["O", "2a", 0, 0.2531, 0.2811]], "relaxed_in": "r²SCAN", "starting_structure": "a calculated one from the Open Quantum Materials Database"}, "values": {"magnetic_order": "antiferromagnetic", "kind_of_order_is_decided_in_this_method": true, "net_moment_μB_per_formula_unit": 0.0, "site_moments_μB": {"Mn": [3.86, -3.86]}, "list_of_orders": [{"order": "the ground state's order (spins opposed in all of the Mn–Mn pairs at 3.46 Å, all at 3.76 Å, none at 5.58 Å and all at 5.92 Å)", "energy_meV_per_magnetic_atom": -123}, {"order": "spins opposed in all of the Mn–Mn pairs at 3.46 Å, all at 3.76 Å, all at 5.58 Å and none at 5.92 Å", "energy_meV_per_magnetic_atom": -119}, {"order": "spins opposed in half of the Mn–Mn pairs at 3.46 Å, all at 3.76 Å, half at 5.58 Å and all at 5.92 Å", "energy_meV_per_magnetic_atom": -94}, {"order": "spins opposed in half of the Mn–Mn pairs at 3.46 Å, all at 3.76 Å, half at 5.58 Å and none at 5.92 Å", "energy_meV_per_magnetic_atom": -94}, {"order": "parallel spins", "energy_meV_per_magnetic_atom": 0}]}, "ground_state": {"method": "r²SCAN", "program": "dft", "energy_above_hull_meV_per_atom": 299}, "notes_on_the_results": {"notes": ["By their coarse meshes of k-points, the list's energies can be several meV off.", "The crystal lies 299 meV per atom above another structure of this formula, one from OQMD in space group P4/nmm.", "Spins are opposed in all of the Mn–Mn pairs at 3.45 Å and in all at 3.76 Å. The spins form alternating (112) layers, 2.2 Å apart.", "This is the lowest state found from 12 collinear starts. The list's distances and energies, per Mn, are from rougher runs with fewer k-points, on the structure relaxed from parallel spins. With the two compared states relaxed and with the full k-points, this state lies 132 meV per Mn below parallel spins. The list leaves out further states, from −92 up.", "Without a U, the gap in r²SCAN of a compound with moments on an open d shell can be several times too narrow."]}}